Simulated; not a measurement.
{"formula": "BiNiPuO6", "space_group": "P-31c", "property": "magnetic ground state among collinear orders", "method": {"name": "r²SCAN+U (U = 2.4 eV on Ni)", "program": "dft", "known_error": "On oxides and halides with a U in our tests, it told rightly whether a magnet has a net moment or is an antiferromagnet in 158 of 184, missed measured ordered moments by 0.3 μB on average, and gave an order to 10 of 11 that really have none."}, "notes": ["The moments are spins alone, and a site's is that within a sphere whose radius is about 0.4 of its atom's shortest bond.", "The values with spin–orbit coupling rest on a further run, with no atom moved and the spins started along c. All the others leave it out. A small change in an actinide's spin doesn't show that the coupling matters little.", "A partly filled 5f shell has several states in r²SCAN, and a calculation can end in one that is up to 0.1 eV per atom above the lowest, with another gap and another ranking of the magnetic orders.", "The moments on plutonium are the spins alone, without the orbital moment, which opposes the spin and is usually as large or larger. The real moments on plutonium, and their order, may be quite different, or they may vanish.", "r²SCAN puts the filled 5f levels of plutonium too high and the empty ones too low, so the real gap may be much wider than r²SCAN's, as it was by 1.5 to 2 eV in our tests of three dioxides.", "The ground state's two gaps alone don't show whether spin–orbit coupling has inverted the bands.", "With spin–orbit coupling a gap in r²SCAN+U is usually too narrow, unless the bands are inverted, so it needn't be nearer the real one than the gap without."], "caution": "Some of these results are doubtful; see the notes after them.", "structure": {"cell": {"a": 5.269, "c": 10.137}, "sites": [["Bi", "2b", 0, 0, 0], ["Ni", "2c", "1/3", "2/3", 0.25], ["Pu", "2d", "2/3", "1/3", 0.25], ["O", "12i", 0.0084, 0.3602, 0.6394]], "relaxed_in": "r²SCAN+U (U = 2.4 eV on Ni)", "starting_structure": "a calculated one from the Alexandria database"}, "values": {"magnetic_order": "antiferromagnetic", "kind_of_order_is_decided_in_this_method": true, "net_moment_μB_per_formula_unit": 0.0, "site_moments_μB": {"Ni": [1.67, -1.67], "Pu": [1.2, -1.2], "O": [0.1, -0.1]}, "with_spin_orbit": {"sizes_of_spin_moments_μB": {"Ni": 1.67, "Pu": 1.1}}, "without_it_on_the_same_k_points": {"sizes_of_spin_moments_μB": {"Ni": 1.67, "Pu": 1.2}}, "list_of_orders": [{"order": "the ground state's order (spins opposed in all of the Ni–Pu pairs at 3.04 Å and none at 5.06 Å)", "energy_meV_per_magnetic_atom": -8.0}, {"order": "spins opposed in all of the Ni–Pu pairs at 3.04 Å and half at 5.06 Å", "energy_meV_per_magnetic_atom": -6.9}, {"order": "Ni opposed to Pu (spins opposed in all of the Ni–Pu pairs at 3.04 Å and all at 5.06 Å)", "energy_meV_per_magnetic_atom": -5.7}, {"order": "spins opposed in 2/3 of the Ni–Pu pairs at 3.04 Å and all at 5.06 Å", "energy_meV_per_magnetic_atom": -5.1}, {"order": "parallel spins", "energy_meV_per_magnetic_atom": 0}]}, "ground_state": {"method": "r²SCAN+U", "program": "dft", "energy_above_hull_meV_per_atom": 29}, "notes_on_the_results": {"notes": ["By their coarse meshes of k-points, the list's energies can be several meV off.", "Spins are opposed in all of the Ni–Pu pairs at 3.04 Å. The spins form alternating (100) layers, 1.5 to 3.0 Å apart.", "This is the lowest state found from 15 collinear starts. The list's distances and energies, per Ni or Pu atom, are from rougher runs with fewer k-points, on the structure relaxed from parallel spins. With the two compared states relaxed and with the full k-points, this state lies 8.2 meV per Ni or Pu atom below parallel spins. The list leaves out further states, from −4.9 up."]}}